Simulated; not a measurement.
{"formula": "CaMg4Sn2", "space_group": "P4_2/mnm", "property": "optical response and colour of a metal", "method": {"name": "r²SCAN", "program": "dft", "known_error": "In our tests on 21 metals, its reflectance near 633 nm missed the measured one by 4 percentage points in the median, but by 19 to 28 in copper, TiN and AuAl₂, and in an earlier test by 38 in VN."}, "notes": ["The spectrum is that of independent particles, without local fields or spin–orbit coupling. The free electrons' damping isn't calculated, but taken as 0.1 eV. The transitions between bands are smeared by 0.1 eV, and their lifetimes, which would smooth peaks and dips, are left out.", "A reflectance is a flat surface's at normal incidence, and the colour is that of its mirror reflection in daylight. They and ε are means over polarisations. The film is free-standing and has that mean ε, and the sunlight is AM1.5G. The sphere is far smaller than the wavelength, and a value for a range is a mean over photon energy.", "The lowest plasmon is taken as the first energy at which ε₁ rises through zero with an ε₂ under 2, or under 5 if that zero is sharp. The strongest peak of energy loss can lie far higher. Over 8 eV ε₁ often grazes zero, so the plasmon can be many eV wide, and another zero could have counted. Its energy hasn't been tested against measurement."], "values": {"unscreened_plasma_energy_of_free_electrons_eV": 2.86, "least_unscreened_plasma_energy_over_polarisations_eV": 2.57, "polarisation_of_plasmon_and_onset": "across c", "lowest_plasmon_eV": 12.0, "interband_onset_eV": null, "reflectance_percent": {"450 nm": 61, "550 nm": 61, "633 nm": 57, "650 nm": 57}, "permittivity_at_633_nm": {"ε1": 5.2, "ε2": 27}, "interband_ε2": {"0.5 eV": 38, "0.75 eV": 31, "1 eV": 24, "1.25 eV": 24, "1.5 eV": 27, "2 eV": 28, "3 eV": 17, "5 eV": 4.2}, "colour_CIELAB": {"L*": 82, "a*": -1, "b*": -1, "C*": 2}, "sunlight_absorbed_by_an_opaque_piece_percent": 42, "daylight_through_a_10_nm_film_percent": 16, "width_of_hyperbolic_range_eV": 0.0, "absorption_of_a_small_sphere_in_water_um2_per_um3": {"400 to 700 nm": 12, "700 to 1350 nm": 3.9}, "mean_interband_ε2_from_800_to_2500_nm": 28}, "structure": {"cell": {"a": 8.817, "c": 4.558}, "sites": [["Ca", "2a", 0, 0, 0], ["Mg", "8i", 0.1552, 0.5924, 0], ["Sn", "4f", 0.2924, 0.2924, 0]], "relaxed_in": "r²SCAN", "starting_structure": "a calculated one from the Alexandria database"}, "ground_state": {"method": "r²SCAN", "program": "dft", "energy_above_hull_meV_per_atom": 54, "magnetic_order": "none"}, "notes_on_the_results": {"notes": ["The free electrons' plasma energy is 2.86 eV (3.0 across c and 2.6 along c). The plasmon is given for light polarised across c, where the crystal conducts best. That polarisation's ε₁ first rises through zero at 0.44 eV, but with an ε₂ of 50 that is too damped to count as a plasmon. The lowest zero that is sharp, or has little loss, is the plasmon at 12.00 eV.", "Up to 8 eV, the mean ε₂ of the transitions between bands has a local peak of 30 at 1.7 eV. For light polarised across c, the ε₂ of the transitions between bands is already over 1 at 0.3 eV, the lowest energy that is looked at, so no onset is given. A clear window, in which it stays under 1 just above the plasmon, is looked for only where the plasmon lies under 5 eV.", "At 633 nm, by axis, ε is −0.29 + 28i across c and 16 + 26i along c. Depending on the polarisation, it reflects 59% across c and 53% along c, a contrast of 6 points.", "The absorption of a small sphere of it in water has no strong, clear peak between 0.5 and 5 eV, but rises to 114 μm² per μm³ by 5 eV. The sphere's plasmon needs ε₁ near −3.5 and a small ε₂.", "From 1.80 eV to 2.38 eV, ε₁ is negative for one polarisation and positive for another, and that is the widest of several such stretches. But to count as hyperbolic it has to be larger in size than ε₂ in both, and no such range is 0.05 eV wide. Within that stretch it comes nearest at 2.18 eV, where ε is −5.4 + 25i across c and 7.4 + 34i along c."]}, "run_times": {"this_property": ["r²SCAN single point with independent-particle optics (14 atoms, 180 k-points, 45-point k-mesh for the optics, 188 bands, k·p interpolation between the k-points): 1.9 min on 4 vCPUs (AMD EPYC)."]}}